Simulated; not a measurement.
{"title": "SiF₂ leaving (*Ge)(*Si)SiF₂, on Si₀.₅Ge₀.₅(100)-(2×1), with one F on each dimer atom (after 1 F₂), at site 2", "sort": "desorption of a product", "process": "chemical etching, by neutral molecules or atoms in a vacuum, with no ions, light or solvent", "equation": "(*Ge)(*Si)SiF₂ → the surface without it + SiF₂(g)", "notation": "A star marks an atom that is bound to the rest of the solid, a dot a dangling bond, and (g) one molecule or atom in the gas.", "surface": "Si₀.₅Ge₀.₅(100)-(2×1), with one F on each dimer atom. It was made from the H-ended face, with F in place of each H. The surface had already been through (*Ge)(*GeF)(*Si)SiF + F₂(g) → (*Ge)(*Si)SiF₂ + *GeF₂. Each earlier step gave the lowest such product that a search found, whatever its barrier.", "series": [{"series": "A surface atom desorbs with its end groups (the atom's end groups: F₂; the atom's bonds to the solid: 2; the earlier steps: 1 × F₂; what leaves with it: F₂)", "what_changes": "the surface and its site", "here": "Si₀.₅Ge₀.₅(100)-(2×1), with one F on each dimer atom; site 2; (*Ge)(*Si)SiF₂"}, {"series": "A surface atom desorbs with its end groups (the surface: Si₀.₅Ge₀.₅(100)-(2×1), with one X on each dimer atom; the site: atom 49, (*Ge)(*Si)SiX₂; the atom's end groups: X₂; the atom's bonds to the solid: 2; the earlier steps: 1 × X₂; what leaves with it: X₂)", "what_changes": "the halogen X", "here": "F"}], "method": {"slab": "The slab was cut from the bulk crystal, with 7 atomic layers and an H-capped back. The lowest 2 layers and their H are held. For this record DFT relaxed all but the 32 held atoms of the slab's 82 (Ge₂₈Si₂₈H₁₆F₁₀), in a periodic cell of 11.07 by 11.07 Å at 90° (1.22 nm²) that is 25 Å high.", "dft": "Plane-wave PAW DFT, with a cutoff of 570 eV (around which the plane waves fade out), a 2×2 mesh of k-points shifted from Γ by 0.5 and 0.5 of a step, Gaussian smearing of 0.01 eV and a dipole correction. Each gas is one molecule in a box, at the same cutoff. Structures were converged on r²SCAN+rVV10's own forces, to 0.03 eV/Å unless a doubt says otherwise, by our optimiser, in which a learned potential only chooses the next point. Each energy is then a single point with a search for lower electronic states, magnetic ones included. The values in HSE06-D3(BJ), rev-vdW-DF2 and RPBE are such single points on r²SCAN+rVV10's structures, and not those methods' own minima or saddles. RPBE has no dispersion term, so can put a state that dispersion binds, as it does a large adsorbed molecule, far too high.", "search": "Paths were searched with the potential PET-MAD (PET-MAD-S 1.6, learned from r²SCAN without spin), with D3(BJ) added. From 2 choices of reacting atoms it relaxed 240 poses with the bonds half made, tried to climb from 19 of them to saddles, and drove the bonds from 78 other starts, and found 5 paths, repeats included. The choices were of these sorts: directly; with its two neighbours drawn together. 2 of the lowest paths were then tried in DFT. A path, or another reaction altogether, may exist. Beside those counts, a second search from 26 new starts, with another learned potential, offered DFT no further path. The lowest product was also sought by a second search, from new starts.", "zero_point_terms": "They are harmonic, from the vibrations of 11 atoms at and around the reacting bonds, with all the others held."}, "known_errors": ["Against seven measured activation energies of eliminations from silanes, halodisilanes and germanes in the gas, r²SCAN+rVV10 with zero-point terms was off by 0.18 eV on average (8%), and missed our mark on the changes between like reactions (0.28 eV off, or about 100% of their mean size). On those molecules ωB97M-V (7%) and CCSD(T) (5%) met our marks. Taking SiF₂, SiCl₂, GeCl₂ or GeBr₂ out of a whole dimer on a perfect (100) terrace needed about twice the energy that their measured desorption temperatures imply (2.1 eV or 93% more, for an assumed prefactor of 10¹⁴ per second), which missed our mark, so a real face probably loses them by another route.", "In a random 44 steps with a whole barrier, a harder search from another seed moved that by a mean 0.04 eV (3%), and lowered no highest saddle by over 0.05 eV, but in two it found only a barrier 0.3 or 0.5 eV (5 or 48%) higher. Of eight with a partial or stray path, it lowered one by 1.05 eV (75% of those barriers' mean). Of 11 with no barrier, it gave a saddle in one. ", "Energies are electronic ones, extrapolated to no smearing, with no zero-point, thermal or entropy terms and no spin–orbit coupling. They hold for this slab and coverage, and the slab's size wasn't varied for this case.", "A surface that earlier steps prepared may not be in its lowest form. "], "doubts": ["The alloy is one random arrangement, with each layer half Ge and every dimer Si–Ge, whereas Ge gathers at a real face."], "reacting_bonds": {"mechanism_searched": "The reacting Si atom and its F₂ are drawn away from every atom that holds them.", "where_the_product's_search_began": "directly", "bonds_to_break": ["Si49–Ge41", "Si49–Si42"]}, "outcome": "No path for this step was found, so the barrier is unknown. The search ended thus: “What was to leave only moved into another bond.” The product is the lowest that a separate search with the potential found, relaxed by DFT.", "values": [{"quantity": "barrier", "definition": "No path was found.", "eV": null}, {"quantity": "reaction energy", "definition": "The energy of the products apart less that of the surface before the step. It's negative where the step releases energy. The surface after is the lowest of 2 relaxed forms.", "eV": {"r²SCAN+rVV10": 3.28, "HSE06-D3(BJ)": 3.26, "rev-vdW-DF2": 2.51, "RPBE": 1.84}, "agreement": "The slab's 3 methods with dispersion agree on the sign, and span 0.77 eV, or 23% of r²SCAN+rVV10's value. RPBE, without dispersion, has the same sign as r²SCAN+rVV10.", "zero_point_term_to_add_eV": {"r²SCAN+rVV10": -0.1}}], "states": {"about": "All of these are r²SCAN+rVV10's, unless a key names another method. An atom's number is its place in the cell, and a bonded neighbour is any atom within about 1.3 times the sum of the covalent radii, which at a saddle can be a mere contact. Energies count from the surface before the step, with any arriving gas far away. Bader's charges are left out where their basins were doubtful, and on a slab with covalent bonds between like atoms, where their signs can mislead. Löwdin's are on another scale, and are too positive by the electrons that their orbitals miss, as their mean shows. A slab's gap and edges are those of the whole thin slab at its k-points, surface states and underside included, so they aren't the material's own. Those points omit Γ, so they can overstate even the slab's gap, and serve only to compare states. Where a molecule has no bound empty level, its LUMO is a state of its box. The dipole is the whole cell's, and is positive where its positive end is on top.", "in_order": [{"state": "the surface before the step", "is": "a minimum", "energy_eV": 0.0, "lengths_Å": {"Si49–Ge41": 2.38, "Si49–Si42": 2.34}, "bonded_neighbours_Å": {"Ge41": "Si49 2.38, Ge33 2.43, Ge36 2.43, Ge56 2.44", "Si42": "Si49 2.34, Si37 2.36, Si34 2.36, Ge50 2.41", "Si49": "F73 1.59, F81 1.59, Si42 2.34, Ge41 2.38"}, "loewdin_charges_e": {"Ge41": -0.12, "Si42": -0.07, "Si49": 1.29, "mean of all atoms": 0.04}, "gap_eV": {"r²SCAN+rVV10": 1.47, "HSE06-D3(BJ)": 1.89}, "band_edges_from_the_vacuum_eV": {"r²SCAN+rVV10": {"highest_filled": -7.02, "lowest_empty": -5.55}, "HSE06-D3(BJ)": {"highest_filled": -7.37, "lowest_empty": -5.48}}, "dipole_e_Å": -1.4}, {"state": "the surface after the step", "is": "a minimum", "bonded_neighbours_Å": {"Ge41": "Ge36 2.45, Ge33 2.47, Ge56 2.59", "Si42": "Si37 2.37, Si34 2.39, Ge50 2.51"}, "loewdin_charges_e": {"Ge41": 0.01, "Si42": 0.06, "mean of all atoms": 0.04}, "gap_eV": {"r²SCAN+rVV10": 0.62, "HSE06-D3(BJ)": 0.98}, "band_edges_from_the_vacuum_eV": {"r²SCAN+rVV10": {"highest_filled": -7.03, "lowest_empty": -6.4}, "HSE06-D3(BJ)": {"highest_filled": -7.35, "lowest_empty": -6.37}}, "dipole_e_Å": -1.36}, {"state": "the leaving gas", "is": "a molecule of SiF₂", "bonded_neighbours_Å": {"Si49": "F81 1.60, F73 1.60"}, "loewdin_charges_e": {"Si49": 1.11, "mean of all atoms": 0.06}, "homo_lumo_gap_eV": {"r²SCAN+rVV10": 4.47, "HSE06-D3(BJ)": 5.39}}]}, "structures": {"about": "Positions in Å of the reacting groups and the atoms that hold them, with the vacuum along +z. The minima and saddles are r²SCAN+rVV10's. The slab is periodic in its plane, so two bonded atoms may be printed a cell apart.", "the surface before the step": "Ge33 2.70 5.48 12.56; Si34 5.55 8.34 12.57; Ge36 5.56 2.81 12.43; Si37 8.25 5.52 12.41; Ge41 4.17 4.11 13.94; Si42 6.96 6.91 13.80; Si49 5.54 5.62 15.15; Ge50 8.80 7.80 15.09; Ge56 3.25 2.17 15.11; F73 4.60 6.61 15.96; F81 6.42 4.80 16.19", "the surface after the step": "Ge33 2.76 5.51 12.61; Si34 5.51 8.28 12.62; Ge36 5.57 2.85 12.40; Si37 8.20 5.50 12.39; Ge41 4.53 4.43 13.96; Si42 6.68 6.60 13.85; Ge50 8.61 7.63 15.08; Ge56 3.43 2.38 15.10"}, "run_times": ["r²SCAN+rVV10 relaxation, with the learned potential PET-MAD choosing the steps, 7 runs (79 to 82 atoms): 42 to 306 s each on 16 vCPUs (AMD EPYC, Intel Xeon, Intel Xeon 6975P-C).", "r²SCAN+rVV10 single point, with a search for lower electronic states, 8 runs (79 to 82 atoms): 64 to 566 s each on 16 vCPUs (AMD EPYC, Intel Xeon).", "search for the lowest product with the learned potential PET-MAD and D3(BJ), 2 runs (82 atoms): 148 to 338 s each on 16 vCPUs (AMD EPYC).", "r²SCAN+rVV10 relaxation of a molecule in the DFT code, with the learned potential PET-MAD choosing the steps, 2 runs (2 to 3 atoms): 16 to 25 s each on 8 vCPUs (AMD EPYC, Intel Xeon).", "r²SCAN+rVV10 single point of a molecule in the DFT code, with a search for lower electronic states, 2 runs (2 to 3 atoms): 18 to 44 s each on 8 vCPUs (AMD EPYC, AMD EPYC 9755).", "relaxations with the learned potential PET-MAD and D3(BJ) (82 atoms): 138 s on 8 vCPUs (AMD EPYC).", "search for the step's paths with the learned potential PET-MAD and D3(BJ), 2 runs (82 atoms): 2,360 to 11,399 s each on 16 vCPUs (AMD EPYC).", "starts for a second search with the learned potential PET-MAD and D3(BJ), 2 runs (82 atoms): 117 to 265 s each on 8 vCPUs (AMD EPYC, Intel Xeon).", "searches for saddles and their ends with a learned potential, and not DFT, 2 runs (82 atoms): 43 to 59 s each on one shared H100.", "r²SCAN+rVV10 search for saddles and their ends in the DFT code, with the learned potential PET-MAD choosing the steps, 2 runs (82 atoms): 16,541 to 23,577 s each on 16 vCPUs (AMD EPYC, Intel Xeon).", "first guesses at the step's saddles with the learned potential PET-MAD and D3(BJ) (82 atoms): 156 s on 16 vCPUs (Intel Xeon).", "relaxations with a learned potential, and not DFT (79 atoms): 13 s on one shared H100.", "checks of the proposed structures with the learned potential PET-MAD and D3(BJ) (82 atoms): 32 s on 8 vCPUs (AMD EPYC).", "rev-vdW-DF2 single point of a molecule in the DFT code, with a search for lower electronic states (3 atoms): 25 s on 8 vCPUs (Intel Xeon).", "RPBE single point of a molecule in the DFT code, with a search for lower electronic states (3 atoms): 14 s on 8 vCPUs (Intel Xeon).", "HSE06-D3(BJ) single point of a molecule in the DFT code, with a search for lower electronic states (3 atoms): 25 s on 8 vCPUs (Intel Xeon).", "rev-vdW-DF2 single point, with a search for lower electronic states, 2 runs (79 to 82 atoms): 79 to 106 s each on 16 vCPUs (AMD EPYC, Intel Xeon).", "RPBE single point, with a search for lower electronic states, 2 runs (79 to 82 atoms): 68 to 265 s each on 16 vCPUs (AMD EPYC, Intel Xeon).", "HSE06-D3(BJ) single point, with a search for lower electronic states (82 atoms): 19 s on one H200.", "HSE06-D3(BJ) single point, with a search for lower electronic states (79 atoms): 415 s on 16 vCPUs (AMD EPYC).", "r²SCAN+rVV10 force constants by finite differences in the DFT code, 2 runs (79 to 82 atoms): 858 to 1,471 s each on 16 vCPUs (Intel Xeon).", "r²SCAN+rVV10 force constants by finite differences in the DFT code (3 atoms): 97 s on 8 vCPUs (Intel Xeon)."]}